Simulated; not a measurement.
{"material": "amorphous SiO₂/largely crystalline HfO₂ with an oxide layer of 50% Ta and 50% Y, at 3.6×10¹⁴ cations/cm²", "family": "thinner and thicker dipole layers between amorphous silica and largely crystalline hafnia", "design": {"dopant": "Y", "codopant": "Ta", "share": 50, "cations": 4}, "added_cations_1e14_per_cm2": {"Ta": 1.81, "Y": 1.81}, "method": "Learned potentials made this structure. NEP89 quenched the two films, and PET-MAD relaxed them, and then, with every mass set to 25 u, melted the middle of the stack at 5000 K, held it at 3200 K for 4.5 ps, cooled it to 1400 K in 9 ps and then to 100 K, and relaxed it. r²SCAN at 500 eV (PAW, Γ point, dipole correction) then relaxed it for up to 12 steps, towards 0.12 eV/Å. Atoms tagged 0 stayed where the potentials put them, and those tagged 2 moved as one body. The undoped stacks' and crystalline oxides' values were calculated beforehand in the DFT code, with the same PAW files. A threshold shift is the vacuum step of a blank, which is the same stack with a layer of HfO₂, less this stack's. The blank's layer has as many cations as this one. What HSE06 adds to the blank is taken from a blank with eight. No cell was tested for whether bonds still join the silica to the hafnia.", "check_against_measurements": "At this dose the method failed its check. With La, Al and Y, mean shifts from the blank were 0.165 V off, where predicting no shift gives 0.166, though the three came out in the measured order. From the stack with no layer, which wasn't the check's zero, they were 0.05 V off. The measured values were interpolated or scaled from other doses, and the other elements and quantities are unchecked at this one. Measured with Ta alone, in other stacks: about +0.1 V from a cap of unknown dose (Sato et al., VLSI Symposium 2008). Measured with Y alone, in other stacks: −0.14 V for 0.1 nm of its oxide, and −0.22 V for 0.7 nm (Zheng et al., IEEE Transactions on Electron Devices, 2022).", "limits": "There is no silicon channel, gate metal or fixed charge, and the layer was put at the interface by hand. The potentials have no explicit long-range electrostatics. PET-MAD's energies favour large dipoles more than r²SCAN's do, so it probably exaggerates differences between layers. The slab's free faces can set its gap. The melt's height is fixed by an assumed volume for each oxide, which the added thickness mostly repeats.", "note": "This is one small glass. Its step scatters from glass to glass by 0.6 to 1.2 V, depending on the layer, so only the mean of many is a prediction. A state's shares are as the DFT code divides it among the atoms, and another division would give other shares.", "zero_of_the_shifts": "The blank only adds HfO₂ to HfO₂, which should shift nothing, yet its vacuum step lies 0.21 ± 0.05 V from that of the stack with no layer, for an unknown cause. So the zero of these shifts is unsure by about that much, and those from the blank were mostly more negative than the measured ones. This layer's mean shift is negative from the blank and positive from the stack with no layer, so the calculation doesn't show which way it moves a threshold.", "threshold_shift_of_all_cells_V": {"mean": -0.13, "standard_error": 0.082, "cells": 127, "mean_from_the_stack_with_no_layer": 0.084}, "r2SCAN": {"vacuum_step_hafnia_less_silica_eV": -1.433, "slab_gap_eV": 3.853, "highest_filled_state_shares": {"Si": 0.0, "O": 0.95, "Hf": 0.05, "Ta": 0.0, "Y": 0.0}, "lowest_empty_state_shares": {"Si": 0.0, "O": 0.41, "Hf": 0.58, "Ta": 0.01, "Y": 0.0}, "threshold_shift_V": 0.502, "largest_force_left_eV_per_angstrom": 0.114, "dopants": {"Ta": {"effective_coordination_number": 4.47, "oxygen_bond_angstrom": 1.911, "share_of_its_oxygens_on_Si": 0.2, "share_of_its_oxygens_on_Hf": 0.7}, "Y": {"effective_coordination_number": 4.95, "oxygen_bond_angstrom": 2.22, "share_of_its_oxygens_on_Si": 0.45, "share_of_its_oxygens_on_Hf": 0.73}}, "Si_O_Si_bridges": 44, "oxygens_on_one_Si": 8, "O_O_bonds": 0}, "structure_from_the_learned_potentials": {"cell_angstrom": [10.5, 10.5, 28.0], "elements": "Si O Si O O Si Si O Si O O O O Si O Si O O O O Si O Si O O Si Si Si O O O O Si O O Si O O O Si O O O Si O Si O O O O O O O Si Si O O O O O O O Si Si Si O Si O O Si O O O Hf O O O Hf Hf O Hf O O O O O O O O O O Hf O O O Hf O O O Hf O O O O O Hf O O O Hf O Hf O Hf Hf O Hf O O O O O Hf Hf O Hf Hf O O O Hf O Hf Hf O O Hf O O O Hf O Hf Hf O O O O O O O Ta Y Ta Y O", "tags": "000011000110111111111010000111101010110101001101010011001110000000001100122111212212122122211111112122112221221221221211122211112212211221222111111111111111", "positions_angstrom": [[4.75, 7.036, 8.677], [2.42, 5.132, 5.931], [0.911, 1.338, 6.196], [9.968, 1.146, 5.427], [8.546, 3.176, 10.909], [7.289, 5.563, 9.35], [4.015, 5.354, 6.308], [6.361, 6.863, 8.887], [9.177, 10.267, 5.86], [10.184, 7.956, 9.913], [4.11, 1.648, 12.059], [8.077, 5.046, 8.029], [10.124, 4.389, 12.479], [3.593, 0.719, 10.776], [6.383, 4.302, 9.928], [9.994, 8.393, 11.499], [2.692, 4.46, 10.479], [2.01, 5.609, 13.577], [4.446, 0.917, 9.411], [2.116, 8.729, 9.576], [1.59, 4.747, 9.383], [4.184, 5.686, 7.917], [3.139, 8.333, 10.782], [8.884, 2.545, 8.141], [4.571, 6.675, 5.52], [6.017, 2.934, 6.283], [1.333, 4.062, 6.524], [6.992, 2.959, 10.652], [2.591, 7.591, 12.072], [1.731, 3.079, 13.697], [8.448, 8.694, 11.944], [9.097, 10.41, 7.5], [9.439, 4.517, 11.005], [2.568, 8.235, 5.539], [2.022, 1.075, 10.616], [8.727, 3.839, 7.168], [0.433, 9.724, 11.698], [6.882, 1.518, 9.876], [7.56, 3.459, 6.079], [1.576, 7.125, 13.266], [10.188, 4.301, 6.531], [6.253, 2.86, 12.099], [1.618, 2.688, 5.69], [0.97, 7.788, 8.892], [1.537, 6.299, 8.939], [0.502, 0.722, 11.113], [4.386, 8.223, 7.616], [0.079, 1.781, 12.238], [6.209, 0.022, 7.535], [9.902, 0.779, 9.922], [0.701, 8.116, 7.358], [10.209, 9.089, 5.339], [0.094, 4.401, 9.905], [0.114, 3.023, 13.265], [6.171, 10.5, 5.905], [0.667, 1.459, 7.795], [8.415, 5.747, 10.565], [5.404, 2.066, 14.437], [4.208, 7.298, 10.151], [5.818, 1.536, 5.444], [7.659, 10.104, 5.33], [1.819, 3.884, 8.046], [4.148, 8.184, 5.994], [5.887, 1.155, 8.645], [1.2, 8.951, 6.053], [4.926, 4.071, 5.891], [9.696, 1.158, 8.386], [5.078, 9.391, 5.404], [1.746, 8.081, 14.569], [5.569, 1.605, 12.9], [1.77, 10.483, 6.065], [5.759, 2.565, 7.854], [5.684, 9.292, 17.159], [4.289, 2.517, 22.246], [0.289, 9.521, 20.658], [9.693, 4.543, 18.376], [4.266, 4.383, 18.839], [4.403, 9.412, 18.676], [6.955, 7.767, 21.143], [0.617, 10.416, 16.503], [4.291, 6.016, 22.245], [3.146, 0.768, 22.668], [6.782, 0.772, 19.093], [5.588, 7.766, 22.616], [8.945, 2.73, 17.006], [0.291, 6.019, 20.658], [5.539, 9.52, 20.66], [8.659, 6.46, 16.885], [0.336, 4.267, 22.613], [8.065, 2.517, 20.854], [8.067, 6.018, 20.853], [2.208, 4.148, 15.362], [7.253, 7.351, 18.87], [3.833, 9.703, 11.259], [4.184, 4.577, 14.323], [9.204, 4.565, 16.102], [2.64, 9.024, 17.777], [4.208, 0.903, 18.004], [8.395, 4.268, 22.666], [9.201, 6.409, 18.86], [5.536, 2.519, 20.659], [3.147, 7.768, 22.667], [5.714, 5.73, 16.755], [9.409, 1.095, 18.7], [0.286, 2.516, 20.655], [9.54, 2.516, 22.242], [3.144, 4.268, 22.67], [8.827, 9.438, 17.232], [5.586, 4.266, 22.615], [9.543, 9.517, 22.246], [1.508, 2.706, 16.892], [9.54, 6.016, 22.243], [0.339, 0.769, 22.615], [0.208, 2.719, 18.462], [1.704, 4.268, 21.142], [2.817, 9.518, 20.856], [5.674, 4.039, 15.54], [5.539, 6.017, 20.658], [7.138, 0.118, 15.334], [4.475, 7.4, 18.802], [6.965, 4.382, 19.048], [8.397, 0.77, 22.67], [4.291, 9.518, 22.244], [6.954, 0.768, 21.144], [3.74, 0.013, 15.315], [0.032, 9.899, 18.444], [7.452, 8.184, 16.772], [9.791, 2.823, 14.621], [2.814, 2.518, 20.857], [2.818, 6.017, 20.856], [7.512, 2.42, 18.487], [5.587, 0.769, 22.617], [1.703, 0.767, 21.141], [2.231, 9.454, 15.904], [10.49, 7.874, 18.752], [8.066, 9.518, 20.862], [1.706, 7.768, 21.142], [6.252, 2.487, 16.909], [8.397, 7.765, 22.669], [0.338, 7.769, 22.614], [6.953, 4.268, 21.142], [1.734, 3.912, 19.106], [5.394, 0.714, 16.174], [3.194, 2.713, 18.254], [9.304, 10.257, 13.928], [6.349, 0.201, 12.743], [1.514, 0.949, 19.029], [7.393, 8.086, 14.725], [3.803, 3.463, 16.506], [0.586, 5.11, 15.826], [7.525, 4.482, 15.054], [7.704, 9.523, 13.557], [3.294, 4.112, 12.416], [5.42, 5.772, 18.602], [9.217, 0.865, 15.771], [0.1, 7.296, 12.546]]}, "structure_after_r2SCAN": {"cell_angstrom": [10.5, 10.5, 28.0], "elements": "Si O Si O O Si Si O Si O O O O Si O Si O O O O Si O Si O O Si Si Si O O O O Si O O Si O O O Si O O O Si O Si O O O O O O O Si Si O O O O O O O Si Si Si O Si O O Si O O O Hf O O O Hf Hf O Hf O O O O O O O O O O Hf O O O Hf O O O Hf O O O O O Hf O O O Hf O Hf O Hf Hf O Hf O O O O O Hf Hf O Hf Hf O O O Hf O Hf Hf O O Hf O O O Hf O Hf Hf O O O O O O O Ta Y Ta Y O", "tags": "000011000110111111111010000111101010110101001101010011001110000000001100122111212212122122211111112122112221221221221211122211112212211221222111111111111111", "positions_angstrom": [[4.75, 7.036, 8.677], [2.42, 5.132, 5.931], [0.911, 1.338, 6.196], [9.968, 1.146, 5.427], [8.528, 3.19, 10.901], [7.285, 5.573, 9.34], [4.015, 5.354, 6.308], [6.361, 6.863, 8.887], [9.177, 10.267, 5.86], [10.183, 7.954, 9.9], [4.064, 1.669, 11.985], [8.077, 5.046, 8.029], [10.137, 4.413, 12.427], [3.561, 0.706, 10.726], [6.372, 4.315, 9.901], [9.968, 8.396, 11.476], [2.66, 4.461, 10.459], [1.986, 5.608, 13.508], [4.433, 0.901, 9.378], [2.117, 8.742, 9.546], [1.564, 4.756, 9.367], [4.184, 5.686, 7.917], [3.125, 8.339, 10.76], [8.884, 2.545, 8.141], [4.571, 6.675, 5.52], [6.017, 2.934, 6.283], [1.333, 4.062, 6.524], [6.977, 2.98, 10.628], [2.537, 7.596, 12.023], [1.709, 3.09, 13.646], [8.417, 8.709, 11.876], [9.097, 10.41, 7.5], [9.424, 4.532, 10.972], [2.568, 8.235, 5.539], [1.992, 1.053, 10.556], [8.727, 3.839, 7.168], [0.424, 9.716, 11.692], [6.872, 1.527, 9.874], [7.56, 3.459, 6.079], [1.537, 7.119, 13.216], [10.188, 4.301, 6.531], [6.202, 2.895, 12.055], [1.618, 2.688, 5.69], [0.97, 7.788, 8.892], [1.54, 6.305, 8.931], [0.485, 0.705, 11.089], [4.386, 8.223, 7.616], [0.078, 1.794, 12.186], [6.209, 0.022, 7.535], [9.871, 0.756, 9.915], [0.701, 8.116, 7.358], [10.209, 9.089, 5.339], [0.059, 4.41, 9.852], [0.101, 3.038, 13.204], [6.171, 10.5, 5.905], [0.667, 1.459, 7.795], [8.404, 5.764, 10.552], [5.311, 2.112, 14.35], [4.205, 7.307, 10.147], [5.818, 1.536, 5.444], [7.659, 10.104, 5.33], [1.819, 3.884, 8.046], [4.148, 8.184, 5.994], [5.887, 1.155, 8.645], [1.2, 8.951, 6.053], [4.926, 4.071, 5.891], [9.696, 1.158, 8.386], [5.078, 9.391, 5.404], [1.72, 8.07, 14.517], [5.518, 1.63, 12.83], [1.77, 10.483, 6.065], [5.759, 2.565, 7.854], [5.588, 9.379, 17.061], [4.2, 2.623, 22.099], [0.199, 9.627, 20.511], [9.63, 4.639, 18.236], [4.196, 4.504, 18.708], [4.293, 9.511, 18.566], [6.866, 7.873, 20.996], [0.538, 10.486, 16.347], [4.202, 6.122, 22.098], [3.056, 0.874, 22.521], [6.708, 0.873, 18.948], [5.498, 7.872, 22.468], [8.872, 2.831, 16.883], [0.202, 6.125, 20.51], [5.45, 9.626, 20.512], [8.578, 6.554, 16.757], [0.247, 4.373, 22.465], [7.976, 2.623, 20.707], [7.978, 6.123, 20.705], [2.15, 4.257, 15.251], [7.14, 7.435, 18.724], [3.813, 9.707, 11.251], [4.189, 4.669, 14.185], [9.14, 4.663, 15.98], [2.509, 9.139, 17.682], [4.116, 0.997, 17.873], [8.306, 4.373, 22.518], [9.114, 6.484, 18.725], [5.447, 2.624, 20.512], [3.058, 7.874, 22.52], [5.627, 5.851, 16.607], [9.34, 1.17, 18.541], [0.196, 2.622, 20.508], [9.451, 2.622, 22.095], [3.055, 4.374, 22.523], [8.756, 9.508, 17.115], [5.497, 4.372, 22.468], [9.454, 9.622, 22.099], [1.446, 2.799, 16.763], [9.451, 6.122, 22.096], [0.25, 0.874, 22.468], [0.138, 2.8, 18.315], [1.614, 4.373, 20.995], [2.728, 9.624, 20.708], [5.62, 4.133, 15.429], [5.45, 6.123, 20.511], [7.051, 0.16, 15.236], [4.364, 7.504, 18.665], [6.897, 4.505, 18.901], [8.308, 0.875, 22.523], [4.202, 9.624, 22.097], [6.864, 0.873, 20.997], [3.661, 0.064, 15.202], [-0.028, 9.97, 18.295], [7.36, 8.279, 16.655], [9.73, 2.854, 14.526], [2.725, 2.624, 20.71], [2.729, 6.122, 20.708], [7.438, 2.524, 18.353], [5.498, 0.875, 22.47], [1.614, 0.873, 20.993], [2.153, 9.514, 15.789], [10.395, 7.956, 18.624], [7.976, 9.624, 20.714], [1.616, 7.873, 20.994], [6.179, 2.566, 16.785], [8.307, 7.87, 22.522], [0.249, 7.875, 22.466], [6.864, 4.373, 20.994], [1.656, 4.014, 18.965], [5.301, 0.783, 16.077], [3.12, 2.827, 18.122], [9.227, 10.321, 13.838], [6.291, 0.234, 12.647], [1.44, 1.057, 18.89], [7.309, 8.13, 14.624], [3.745, 3.592, 16.388], [0.511, 5.208, 15.688], [7.466, 4.554, 14.938], [7.643, 9.559, 13.465], [3.321, 4.058, 12.351], [5.346, 5.896, 18.452], [9.122, 0.933, 15.676], [0.05, 7.289, 12.526]]}, "run_times": ["melt and quench of 2 cells with the learned potential PET-MAD, 64 runs (156 atoms): 2,221 to 5,518 s each on 4 vCPUs (AMD EPYC, Intel Xeon).", "r²SCAN relaxation, 127 runs (156 atoms): 96 to 543 s each on 16 vCPUs (AMD EPYC, Intel Xeon).", "HSE06 single point, 4 runs (156 atoms): 345 to 803 s each on 16 vCPUs (AMD EPYC, Intel Xeon)."]}